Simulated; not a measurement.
{"formula": "Al2AsP", "space_group": "P-4m2", "property": "point defect", "of": {"defect": "C on As's site"}, "method": {"name": "HSE06 supercell at one k-point, with the atoms held where r²SCAN left them after a search in PBEsol, and corrected for its size", "program": "VASP 6.6.1, with our DFT code for the band gap and the permittivities, and pydefect 0.10.1 for the correction"}, "notes": ["Charges from +1 to −1 were calculated, in a supercell of 48 atoms whose images lie 10.4 Å apart. There, at one mean-value k-point, away from Γ, VASP relaxed eight defect structures with PBEsol, and then, with r²SCAN, the best at each charge that the defect held. A relaxation stops, often at its first step in the second functional, once it is predicted to gain under 4 meV more in the first or 8 meV in the second, and that gain is counted. One that runs out of steps may have up to 50 meV left. The size correction (after Kumagai and Oba) uses a static permittivity of 9.8 to 9.9 by axis.", "Only the nearest neighbours are listed, so longer bonds may be left out.", "A shallow level's depth isn't the hybrid's own, since the model takes its mass and permittivity from the study in r²SCAN.", "The remaining notes are on the crystal's structure and ground state.", "The gap in r²SCAN is typically 20 to 30% too narrow, by our tests."], "caution": "Some of these results are doubtful; see the notes after them.", "values": {"host_band_gap_eV": 1.92, "stable_charges": [0, -1], "transition_levels": [{"charges": "0/-1", "above_valence_band_eV": 0.07, "below_conduction_band_eV": 1.85, "kind": "shallow acceptor"}]}, "structure": {"cell": {"a": 3.943, "c": 5.578}, "sites": [["Al", "2g", 0, 0.5, 0.2581], ["As", "1a", 0, 0, 0], ["P", "1c", 0.5, 0.5, 0.5]], "relaxed_in": "r²SCAN", "starting_structure": "a calculated one, made by putting other elements into a structure from the Materials Project or the Crystallography Open Database and relaxing it with the learned potential PET-OMat"}, "ground_state": {"method": "r²SCAN", "program": "our DFT code", "energy_above_hull_meV_per_atom": 7, "magnetic_order": "none"}, "notes_on_the_results": {"notes": ["VASP then ran HSE06 on two of the defect's structures and on the perfect cell, with the atoms held. Those are the states that were stable in r²SCAN or might become so, and the hybrid hasn't tested any other charge. The valence-band top is the perfect cell's highest level, moved by r²SCAN's step from its k-point to the true top, and the gap of 1.9 eV is HSE06's by our DFT code.", "As the Fermi level rises through the gap, the defect's charge goes from 0 to −1. (0/−1) is shallow: no deeper state of its hole was found, and a hydrogen-like model with a calculated band mass of 0.52 free-electron masses binds it by roughly 0.073 eV. No positive state was found to be stable in the gap.", "Counting from the valence-band top, the study from r²SCAN's energies, in the same gap, has (0/−1) shallow, about 0.073 eV from the valence-band top by a hydrogen-like model.", "At a charge of −1, it has 4 Al at 2.02 Å, where As had 4 Al at 2.44 Å.", "In HSE06 some of the charge is in a band at a charge of 0, so that state is left out.", "These further numbers aren't settled. A state at a charge of 0 isn't counted, since some of the charge is in a band. If it is counted, then by HSE06's own states, at 0 and −1, (0/−1) lies 0.09 eV above the valence-band top. The energy of so spread a hole depends on the cell. At its one k-point, the perfect crystal's highest filled level lies 0.32 eV below the valence-band top, and the hole gains up to 0.13 eV by exchange with itself.", "Another form of this crystal is 3 meV per atom lower, so this one may be unstable to a distortion that this supercell can't hold."], "on_the_method": {"known_error": "Only two deep acceptors' levels were checked, which were 0.06 and 0.13 eV deeper than measured."}}, "run_times": {"this_property": ["Our DFT code, r²SCAN single point (4 atoms, 96 k-points): 5 s on 4 vCPUs (AMD EPYC).", "Our DFT code, HSE06 single point (4 atoms, 108 k-points): 10 s on 16 vCPUs (AMD EPYC).", "Our DFT code, r²SCAN single point with band energies (4 atoms, 216 k-points, bands at 4 k-points): 6 s on 4 vCPUs (AMD EPYC).", "Our DFT code, r²SCAN DFPT Γ-point phonons, permittivity and Born charges with their ground state (4 atoms, 245 k-points, 700-point k-mesh for the density and further k-points of its own for the field's response): 57 s on 4 vCPUs (AMD EPYC).", "pydefect, finite-size charge corrections, 9 runs: 2 to 3 s each on 4 vCPUs, summing to 19 s.", "Its runs, timed or not, include those on the perfect crystal, and the semilocal search for the defect's structures."]}}